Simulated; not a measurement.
{"formula": "CuAlS2", "space_group": "P-4m2", "property": "infrared spectrum", "method": {"name": "r²SCAN, from the harmonic vibrations at Γ and the Born charges", "program": "dft", "known_error": "In our tests of r²SCAN on 200 measured infrared and Raman lines of 41 crystals, half of the frequencies were within 1.6% and nine in ten within 7%, soft ones worst, but no intensity was compared with a measurement."}, "notes": ["By symmetry, the optical modes are A1, seen in Raman spectra alone; and 2B2 + 3E, seen in both Raman and infrared spectra.", "Only a few kinds of bond are examined in naming a mode's motion, so it may also stretch others.", "The lines are at their harmonic, transverse frequencies. Stability away from Γ wasn't calculated. Intensities are areas, averaged over directions and for a mole of the formula as it's written. A relative one has the largest as 100, and is null where symmetry forbids the line. Brackets give the direction of the field that is absorbed. Only the main shares of the kinetic energy are given.", "The remaining notes are on the crystal's structure and ground state.", "r²SCAN puts Cu's and Ag's filled d levels too high, so such a compound's gap is typically 0.6 to 1.1 eV too narrow, and can close."], "structure": {"cell": {"a": 3.709, "c": 5.326}, "sites": [["Cu", "1a", 0, 0, 0], ["Al", "1c", 0.5, 0.5, 0.5], ["S", "2g", 0, 0.5, 0.2529]], "relaxed_in": "r²SCAN", "starting_structure": "a calculated one from the Open Quantum Materials Database"}, "values": {"infrared_active_lines": 5, "strongest_line_cm-1": 420, "its_intensity_km_per_mol": 790, "total_intensity_km_per_mol": 1321, "highest_polar_longitudinal_frequency_cm-1": 503, "lines": [{"frequency_cm-1": 104, "symmetry": "E (⊥ c)", "relative_intensity": 0, "raman_active": true, "kinetic_energy": "Cu 41%, S 30%, Al 29%"}, {"frequency_cm-1": 178, "symmetry": "B2 (∥ c)", "relative_intensity": 1, "raman_active": true, "kinetic_energy": "Cu 59%, S 29%", "motion": "stretches Cu–S"}, {"frequency_cm-1": 262, "symmetry": "E (⊥ c)", "relative_intensity": 16, "raman_active": true, "kinetic_energy": "S 79%, Cu 18%", "motion": "stretches Cu–S"}, {"frequency_cm-1": 342, "symmetry": "A1", "relative_intensity": null, "raman_active": true, "kinetic_energy": "S 100%"}, {"frequency_cm-1": 420, "symmetry": "E (⊥ c)", "relative_intensity": 100, "raman_active": true, "kinetic_energy": "Al 50%, S 50%", "motion": "stretches Al–S"}, {"frequency_cm-1": 457, "symmetry": "B2 (∥ c)", "relative_intensity": 49, "raman_active": true, "kinetic_energy": "Al 70%, S 30%", "motion": "stretches Al–S"}]}, "ground_state": {"method": "r²SCAN", "program": "dft", "energy_above_hull_meV_per_atom": 13, "magnetic_order": "none"}, "notes_on_the_results": {"notes": ["The Born charges, as means over directions and each element's atoms, are 0.58 for Cu, 2.69 for Al and −1.63 for S. A line's dipole needn't follow from the mean Born charges, since their principal values run from −2.21 to −1.11 for S.", "The remaining notes are on the crystal's structure and ground state.", "The crystal lies 13 meV per atom above another structure of this formula, a measured one (COD 9009930) in space group I-42d."]}, "run_times": {"this_property": ["r²SCAN DFPT Γ-point phonons, permittivity and Born charges with their ground state (4 atoms, 192 k-points, further k-points of its own for the field's response): 41 s on 4 vCPUs (AMD EPYC)."]}}